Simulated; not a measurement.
{"step": "AlI* → Al* + I*", "covered_by": "Cl*, 8 in the cell, or 7.8 a nm²", "face": "IrAl(110)", "about": "Part of a network of reactions for the thermal atomic layer deposition of IrAl on itself. The slab was cut from the crystal at rev-vdW-DF2's lattice (a = 3.006 Å), and is 6.5 Å thick, with its lowest 50% of atoms held and Al and Ir outermost. In rev-vdW-DF2 it had the lowest surface energy, by only 1 to 3%, of 8 endings of 5 low-index faces that aren't polar, each in its smallest cell, at chemical potentials midway between those of the film's equilibria with its two neighbouring solids. In rev-vdW-DF2's tests of this slab with Cl, CO and an adatom, a finer k-mesh than the energies' moved an energy of adsorption by up to 0.04 eV (2.2%), a wider cell (where the site was the same) by 0.02 eV (1.0%), and more held layers by 0.08 eV (4.1%), where the percentages are of those energies' mean size.", "method": "Plane-wave PAW DFT in our DFT code. rev-vdW-DF2 made the structures and vibrations, from starts that learned potentials proposed, and r²SCAN+rVV10, optB88-vdW and RPBE are single points on those structures. optB88-vdW is close kin to rev-vdW-DF2, so their agreement shows little. RPBE has no dispersion, so it binds large fragments too weakly, to the slab and to each other. A star marks what is adsorbed. Energies are electronic, with no zero-point energy unless they say so. PET-MAD ran with D3 dispersion. The slab is Al32Ir32, with its lowest 32 atoms held, in a cell of 1.02 nm² by 25 Å, with a dipole correction. Its k-mesh is 2×2 shifted for structures and 3×3 for energies, which are extrapolated from a Gaussian smearing of 0.2 eV. Each energy had a search for lower electronic states. rev-vdW-DF2's also tested for a magnet, and the other methods have spin only where it found one. In a bond or a structure the slab's atoms are marked (s) and the layer's (l), and z is from the slab's highest atom under the layer alone. Atoms count as bonded within 1.22 times the sum of their covalent radii plus 0.1 Å, and hollows of different stacking aren't told apart. Wavenumbers are with the slab held still, so by the reduced mass the stretch of a bond to one of its atoms is too low, by up to about half where that atom is much the lighter. The layer is held still too, so the stretch of a heavy atom's bond to one of its light atoms can be several times too low. The layer's copies are spectators, and whatever the equation names is added to them. Every structure has that same count, which stay whole on the slab but are arranged anew, and its energy is taken against the layer alone, as its own search arranged it, which needn't be the lowest way. What is added can squeeze the spectators into the rest of a small cell, which can cost more than on a wide face at this coverage. Only a metal atom that is added, bare or in a complex, may bond to spectators, and not if one of its ligands is their like. Any other bond to one counts as another species, and so as another step. Whether such a layer would form, or last at a process's temperature, isn't tested here. Each reactant and product is at its lowest found, in a cell of its own with the whole layer.", "the_layer_alone_in_rev-vdW-DF2": {"copies_by_their_bonds": {"Cl to 2 Al and 1 Ir": 8}}, "search": "The learned potential PET-MAD began 36 scans and 80 guesses with the bonds half made, tried tops in 64 further arrangements of the spectators, and refined the lowest.", "known_errors": ["Against 15 barriers of small molecules on Ru, Rh, Ir and NiAl, derived from measurements (three are those of functionals that match molecular beams, one of them RPBE), the mean absolute error was 0.41 eV (46% of the mean size) in rev-vdW-DF2, 0.50 (55%) in r²SCAN+rVV10, 0.35 (39%) in optB88-vdW and 0.16 (18%) in RPBE. On average rev-vdW-DF2 put the 7 from the gas 0.56 eV (77%) too low, the 5 splittings on the surface 0.29 eV (31%) too low and the 3 recombinations 0.28 eV (22%) too high. In rev-vdW-DF2, 29 differences between them of over 0.2 eV (0.87 on average) were 58% off, and 86% had the right sign. So rev-vdW-DF2 missed our pass mark (0.2 eV and 25%, with differences under 50% off and 85% right in sign). RPBE met it. Trends between faces are barely tested. No measured case had a halogen, a precursor or a large ligand, or was on Mo or a silicide.", "In all 26 whole reactions that were checked against tabulated enthalpies (of metal halides, carbonyls and RuO₄), all four methods put the way from the gaseous precursor to the film too far uphill, by a mean 1.6 to 1.9 eV a molecule (47% to 57% of the mean size). Their spread doesn't show this error, and how it's shared among the steps is unknown.", "That check is of clean faces. Among spectators only two values were checked, water's binding among O on Ru and CO's barrier to burning among O on Rh (with 0.44 of a layer, against the measured 0.5), and the mean absolute error was 0.18 eV (20% of the mean size) in rev-vdW-DF2, 0.33 (37%) in r²SCAN+rVV10, 0.18 (21%) in optB88-vdW and 0.27 (30%) in RPBE. These are too few for a pass.", "A lower arrangement may exist. A fragment that is no step's reactant has seldom had such a start.", "Of 161 random states and tops on covered faces, a search twice as long from another seed found one lower by over 0.1 eV for 29 (18%), by 1.12 eV at most, and only a higher one for 25. It found one for 1 of the 2 that had none.", "In 14 random cases with no spin in the narrower cells, VASP's r²SCAN+rVV10 gave the saddles' heights over their two ends within 0.008 eV of this program's on average (1.0% of their mean size), and 0.04 eV at worst."], "outcome": "Its barrier is unknown, which doesn't show that the step is slow. The search with the potential found no path from these reactants to these products. That may mean that the layer leaves it no room or reacts with it, or only that the search failed.", "reaction_energy_eV": {"covered": {"rev-vdW-DF2": 3.35, "r²SCAN+rVV10": 3.63, "optB88-vdW": 3.29, "RPBE": 3.91, "range": "0.62 eV, 17% of their mean size (0.34 eV without RPBE)", "signs": "agree"}, "clean": {"rev-vdW-DF2": 0.22, "r²SCAN+rVV10": 0.24, "optB88-vdW": 0.33, "RPBE": 0.63}}, "doubts": ["Some of these results are doubtful; see the notes after them."], "notes_on_the_results": {"doubts": ["Al*, with the layer, moves an atom of the slab by about 0.81 Å, so it doesn't simply lie on the face as that was cut.", "In rev-vdW-DF2 4 of 5 starts of Al* didn't stay as they were. The lowest of those bonded to a spectator, or changed or pushed off one, 2.95 eV below the given state, which may be short-lived."]}, "run_times": ["a search for a fragment's layers with the learned potential PET-MAD (80 atoms): 2,032 s on 16 vCPUs (AMD EPYC).", "anneals by molecular dynamics, and relaxations with a learned potential, and not DFT (72 atoms): 93 s on one shared H100.", "relaxations with a learned potential, and not DFT (72 atoms): 2 s on one shared H100.", "rev-vdW-DF2 relaxation of a slab in our DFT code, 3 runs (72 atoms): 51 to 102 s each on 16 vCPUs (AMD EPYC).", "rev-vdW-DF2 single point on a slab in our DFT code, with a search for lower electronic states (72 atoms): 220 s on 16 vCPUs (AMD EPYC).", "a search for a fragment's poses with the learned potential PET-MAD (66 atoms): 81 s on 16 vCPUs (AMD EPYC).", "a search for a step's saddles with the learned potential PET-MAD, 2 runs (66 to 74 atoms): 614 to 784 s each on 16 vCPUs (AMD EPYC, Intel Xeon).", "a search for a fragment's poses among spectators with the learned potential PET-MAD (74 atoms): 305 s on 16 vCPUs (Intel Xeon)."]}